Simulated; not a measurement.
{"formula": "ZrPd2Au", "space_group": "Pmmn", "property": "electric field gradients and quadrupole couplings", "method": {"name": "r²SCAN", "program": "our DFT code", "known_error": "These runs use's own PAW data, which differ from the ground state's."}, "notes": ["The gradients are for atoms at rest. Vzz is the tensor's principal value of largest size. A coupling is the size of eQVzz/h, for the isotope's tabulated quadrupole moment Q (Stone, IAEA, INDC(NDS)-0833, 2021).", "Spin–orbit coupling is left out, which can move the gradients at and beside Au. In our tests it moved some heavy elements' by next to nothing, and Bi's in Bi₂Se₃ by over half."], "caution": "Some of these results are doubtful; see the notes after them.", "structure": {"origin_choice": 2, "cell": {"a": 4.738, "b": 5.711, "c": 4.959}, "sites": [["Zr", "2a", 0.25, 0.25, 0.164], ["Pd", "4e", 0.25, 0.5003, 0.6681], ["Au", "2b", 0.25, 0.75, 0.175]], "relaxed_in": "r²SCAN", "starting_structure": "a calculated one from the Alexandria database"}, "values": {"sites": {"Zr": {"Vzz_1e21_V_per_m2": 4.31, "asymmetry": 0.06, "isotope": "91Zr", "quadrupole_coupling_size_MHz": 18.3, "highest_NQR_line_MHz": 5.5}, "Pd": {"Vzz_1e21_V_per_m2": -1.05, "asymmetry": 0.39, "isotope": "105Pd", "quadrupole_coupling_size_MHz": 16.7, "highest_NQR_line_MHz": 4.88}, "Au": {"Vzz_1e21_V_per_m2": 25.6, "asymmetry": 0.34, "Vzz_axis": "along b (towards a neighbouring Zr)", "isotope": "197Au", "quadrupole_coupling_size_MHz": 339, "highest_NQR_line_MHz": 173}}}, "ground_state": {"method": "r²SCAN", "program": "our DFT code", "energy_above_hull_meV_per_atom": 14, "magnetic_order": "none"}, "notes_on_the_results": {"notes": ["By Löwdin's projections in our DFT code, Au's d orbitals hold 9.59 electrons, and dxy + dx²−y² − (dxz + dyz)/2 − dz² is +0.04, with z along the axis of Vzz. These counts move charge from anions to cations, so they compare only between sites with like neighbours, and to about 0.03 electron. A positive imbalance makes Vzz more positive, but uneven p orbitals, which aren't counted, often outweigh it.", "The gradient at Pd is what is left of large parts that cancel. In our repeats of gradients over 0.3 × 10²¹ V/m² that passed our other checks, our DFT code's and VASP's sizes differed by over a quarter at 3 of 36 sites of Pd.", "The gradient at Au is less sure than the known error says. Those of linear gold(I) were 11 to 38% too small, and those of square-planar gold(III) up to 1.9 mm/s off, most of all where the measured one is near zero.", "At Zr and Pd, a coarser mesh of k-points may change the gradient by up to a quarter, or by 0.04 × 10²¹ V/m² where it is small."]}, "run_times": {"this_property": ["Our DFT code, r²SCAN single point with electric field gradients (8 atoms, 2,880 k-points): 2.0 min on 4 vCPUs (Intel Xeon).", "Our DFT code, r²SCAN single point with electric field gradients on a coarser k-mesh as a check (8 atoms, 1,386 k-points): 79 s on 4 vCPUs (Intel Xeon).", "Our DFT code, r²SCAN single point (8 atoms, 672 k-points): 33 s on 4 vCPUs (AMD EPYC).", "Together these used 16 vCPU-minutes."]}}